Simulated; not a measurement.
{"material": "amorphous SiO₂/largely crystalline HfO₂ with an oxide layer of 75% Ho and 25% Gd", "family": "dipole layers between amorphous silica and largely crystalline hafnia", "design": {"dopant": "Ho", "codopant": "Gd", "share": 25}, "added_cations_1e14_per_cm2": {"Gd": 1.81, "Ho": 5.44}, "method": "Learned potentials made this structure. NEP89 quenched the two films, and PET-MAD relaxed them, and then, with every mass set to 25 u, melted the middle of the stack at 5000 K, held it at 3200 K for 4.5 ps, cooled it to 1400 K in 9 ps and then to 100 K, and relaxed it. r²SCAN in VASP at 420 eV (PAW, Γ point, dipole correction) then relaxed it for up to 12 steps, towards 0.12 eV/Å. Atoms tagged 0 stayed where the potentials put them, and those tagged 2 moved as one body. A threshold shift is the vacuum step of a blank, which is the same stack with a layer of HfO₂, less this stack's. The learned potential is poor for open 4f shells, so it melted Y in place of Gd, and only the DFT relaxation tells the two apart. There Gd is trivalent, with its 4f electrons held in the core, so their levels are left out of the gap. The learned potential is poor for open 4f shells, so it melted Y in place of Ho, and only the DFT relaxation tells the two apart. There Ho is trivalent, with its 4f electrons held in the core, so their levels are left out of the gap. Our DFT code has no PAW file of Eu, Gd or Yb with 4f in the core, so VASP calculated these cells. The undoped ones are our DFT code's.", "check_against_measurements": "This method missed its check: for six elements, differences between mean shifts were 0.32 V off, where 0.25 was allowed and predicting no change gives 0.44. That supports a large change's direction, and not its size. The other quantities are unchecked. Measured with Gd alone, in other stacks: about −0.35 V from a cap of unknown dose, though +0.11 V without the gate's silicon overlayer (Caraveo-Frescas et al., Applied Physics Letters, 2012). No measured shift was compared for Ho.", "limits": "There is no silicon channel, gate metal or fixed charge, and the layer was put at the interface by hand. The potentials have no explicit long-range electrostatics. PET-MAD's energies favour large dipoles more than r²SCAN's do, so it probably exaggerates differences between layers. The slab's free faces can set its gap. The melt's height is fixed by an assumed volume for each oxide, which the added thickness mostly repeats.", "note": "This is one small glass. Its step scatters from glass to glass by 0.6 to 1.2 V, depending on the layer, so only the mean of many is a prediction. A state's shares are of its weight inside VASP's PAW spheres, and another division would give other shares.", "caution": "Some of these results are doubtful; see the notes after them.", "zero_of_the_shifts": "The blank only adds HfO₂ to HfO₂, which should shift nothing, yet its vacuum step lies 0.26 ± 0.05 V from that of the stack with no layer, for an unknown cause. So the zero of these shifts is unsure by about that much, and those from the blank were mostly more negative than the measured ones. This layer's mean shift is negative from the blank and positive from the stack with no layer, so the calculation doesn't show which way it moves a threshold.", "threshold_shift_of_all_cells_V": {"mean": -0.245, "standard_error": 0.076, "cells": 127, "mean_from_the_stack_with_no_layer": 0.015}, "r2SCAN": {"vacuum_step_hafnia_less_silica_eV": -1.698, "slab_gap_eV": 3.955, "highest_filled_state_shares": {"Si": 0.01, "O": 0.95, "Hf": 0.0, "Ho": 0.03, "Gd": 0.0}, "lowest_empty_state_shares": {"Si": 0.0, "O": 0.14, "Hf": 0.86, "Ho": 0.0, "Gd": 0.0}, "threshold_shift_V": 0.072, "largest_force_left_eV_per_angstrom": 0.362, "dopants": {"Gd": {"effective_coordination_number": 5.89, "oxygen_bond_angstrom": 2.304, "share_of_its_oxygens_on_Si": 0.17, "share_of_its_oxygens_on_Hf": 0.75}, "Ho": {"effective_coordination_number": 5.52, "oxygen_bond_angstrom": 2.267, "share_of_its_oxygens_on_Si": 0.42, "share_of_its_oxygens_on_Hf": 0.62}}, "Si_O_Si_bridges": 41, "oxygens_on_one_Si": 14, "O_O_bonds": 0}, "structure_from_the_learned_potentials": {"cell_angstrom": [10.5, 10.5, 29.0], "elements": "Si Si O O Si O O Si O Si Si Si O O O O Si Si O O O O Si O O O O O Si O Si O O O O O Si O Si O Si O O O O O O O O O Si O Si Si Si Si O Si O O O O O Si Si O O O O O O Si O O O O O O Hf O O O O O Hf O O Hf O Hf O O Hf O O O Hf Hf O Hf Hf O O Hf O O O O Hf Hf O Hf Hf Hf O O O O Hf O O O O O O O Hf O Hf Hf O O Hf O O O O Hf Hf Hf O Hf O O Ho Ho O O Ho O O O O O Ho O O Ho Gd Gd O O O Ho", "tags": "10011110111001011101001010100101101010011100011111101000111000010011101011221221211222222111112112122221121222212121111222111111212221212121112211111111111111111111", "positions_angstrom": [[8.162, 2.494, 11.452], [10.06, 7.42, 6.256], [2.42, 7.739, 7.394], [3.6, 8.176, 9.754], [0.859, 7.935, 19.196], [0.68, 3.465, 9.415], [6.202, 5.791, 9.902], [6.4, 3.985, 6.802], [5.816, 10.068, 10.692], [2.617, 1.662, 12.039], [1.342, 1.59, 14.672], [7.18, 6.887, 5.95], [9.618, 8.591, 7.308], [4.061, 2.128, 12.595], [2.889, 2.609, 8.318], [0.699, 9.624, 9.965], [0.521, 3.62, 11.01], [7.495, 4.825, 9.511], [6.654, 5.325, 5.86], [0.376, 5.176, 11.389], [2.307, 5.9, 5.599], [6.117, 7.909, 5.219], [4.998, 5.241, 10.834], [0.992, 3.598, 6.792], [4.181, 4.154, 9.958], [8.722, 7.001, 5.39], [9.947, 7.561, 10.853], [6.251, 1.048, 8.366], [8.091, 9.01, 7.672], [5.508, 4.647, 12.237], [3.432, 8.661, 8.244], [2.383, 0.936, 10.592], [1.864, 3.154, 11.852], [0.709, 1.144, 8.24], [7.414, 3.582, 10.519], [4.889, 4.062, 7.372], [9.503, 6.057, 11.138], [2.571, 5.163, 8.073], [4.986, 8.916, 5.844], [1.831, 8.095, 11.779], [1.651, 0.219, 9.275], [1.947, 0.864, 16.057], [0.806, 8.001, 5.352], [0.138, 6.085, 7.017], [6.625, 2.439, 6.221], [6.898, 8.153, 12.463], [7.876, 1.116, 10.624], [8.483, 5.78, 12.318], [0.327, 9.296, 18.448], [8.877, 5.6, 9.696], [3.341, 7.835, 11.307], [2.778, 10.134, 8.237], [0.385, 8.769, 11.328], [1.266, 2.675, 8.127], [3.678, 4.028, 8.438], [6.469, 0.862, 6.741], [3.804, 6.261, 11.382], [5.8, 9.325, 12.156], [10.264, 1.652, 14.752], [7.447, 4.266, 8.001], [7.717, 10.283, 6.685], [4.834, 8.659, 7.45], [3.55, 8.438, 5.157], [6.903, 0.246, 9.687], [1.484, 5.181, 6.847], [7.299, 7.582, 7.435], [9.774, 2.726, 11.47], [7.826, 9.517, 9.16], [2.745, 10.002, 18.134], [5.354, 0.035, 5.816], [4.286, 8.734, 12.272], [2.321, 7.546, 5.779], [10.222, 0.858, 19.784], [7.757, 0.881, 20.139], [3.522, 4.417, 23.792], [5.967, 7.912, 23.839], [0.555, 6.502, 18.482], [6.287, 6.16, 22.027], [7.404, 0.912, 22.307], [2.312, 7.884, 19.975], [3.566, 6.156, 21.831], [10.088, 4.882, 16.627], [10.159, 7.887, 20.314], [8.821, 9.659, 21.83], [7.404, 4.411, 22.313], [8.775, 7.912, 23.788], [3.521, 0.912, 23.782], [2.155, 7.909, 22.309], [5.962, 0.907, 23.832], [3.555, 2.722, 16.364], [2.393, 4.59, 19.918], [4.923, 7.92, 19.882], [4.364, 6.15, 16.159], [2.864, 4.806, 16.936], [8.768, 0.914, 23.784], [2.43, 2.565, 18.183], [1.228, 0.836, 18.426], [10.069, 6.159, 23.416], [2.154, 3.033, 14.787], [2.155, 4.411, 22.313], [4.82, 9.657, 23.411], [6.286, 2.662, 22.025], [1.041, 9.66, 22.029], [9.207, 6.06, 19.822], [4.505, 6.14, 14.207], [5.966, 4.407, 23.843], [7.692, 4.742, 15.276], [8.814, 2.665, 21.831], [4.818, 6.158, 23.419], [2.152, 0.912, 22.311], [3.565, 2.668, 21.832], [1.055, 4.395, 18.001], [7.407, 7.909, 22.312], [3.844, 2.641, 19.708], [1.036, 6.159, 22.022], [4.694, 1.076, 15.961], [4.948, 4.369, 20.133], [7.996, 6.229, 18.198], [9.075, 2.557, 19.648], [8.773, 4.417, 23.789], [3.568, 9.657, 21.826], [1.035, 2.66, 22.022], [2.398, 0.945, 20.179], [7.636, 7.897, 20.148], [4.995, 2.873, 17.93], [5.084, 6.093, 18.19], [6.424, 7.898, 18.35], [10.103, 9.53, 12.497], [10.068, 9.659, 23.418], [3.856, 6.04, 19.797], [0.717, 7.907, 23.839], [0.711, 0.912, 23.84], [4.817, 2.66, 23.418], [7.804, 4.428, 20.229], [0.716, 4.408, 23.839], [7.849, 2.722, 18.06], [3.524, 7.91, 23.781], [3.971, 9.732, 19.671], [10.066, 2.66, 23.416], [8.532, 6.217, 16.184], [8.657, 7.591, 14.804], [8.944, 9.658, 19.718], [6.291, 9.658, 22.019], [8.814, 6.162, 21.83], [3.563, 9.71, 16.198], [6.437, 0.897, 17.658], [1.883, 0.87, 13.285], [7.633, 2.444, 12.946], [8.388, 9.413, 13.712], [10.241, 4.319, 19.641], [6.39, 7.036, 16.324], [10.481, 2.482, 17.816], [5.202, 9.447, 17.82], [3.239, 7.644, 16.319], [3.554, 4.328, 13.34], [4.971, 0.946, 19.69], [7.809, 9.464, 18.073], [6.773, 6.1, 13.505], [6.468, 4.389, 18.535], [8.968, 2.85, 15.958], [6.206, 10.327, 13.366], [4.767, 3.683, 15.098], [7.418, 1.326, 15.724], [5.946, 1.874, 14.12]]}, "structure_after_r2SCAN": {"cell_angstrom": [10.5, 10.5, 29.0], "elements": "Si Si O O Si O O Si O Si Si Si O O O O Si Si O O O O Si O O O O O Si O Si O O O O O Si O Si O Si O O O O O O O O O Si O Si Si Si Si O Si O O O O O Si Si O O O O O O Si O O O O O O Hf O O O O O Hf O O Hf O Hf O O Hf O O O Hf Hf O Hf Hf O O Hf O O O O Hf Hf O Hf Hf Hf O O O O Hf O O O O O O O Hf O Hf Hf O O Hf O O O O Hf Hf Hf O Hf O O Ho Ho O O Ho O O O O O Ho O O Ho Gd Gd O O O Ho", "tags": "10011110111001011101001010100101101010011100011111101000111000010011101011221221211222222111112112122221121222212121111222111111212221212121112211111111111111111111", "positions_angstrom": [[8.06, 2.566, 11.443], [10.06, 7.42, 6.256], [2.42, 7.739, 7.394], [3.519, 8.214, 9.762], [0.53, 8.054, 18.478], [0.616, 3.532, 9.342], [6.127, 5.854, 9.772], [6.4, 3.985, 6.802], [5.714, 9.927, 10.509], [2.59, 1.695, 11.836], [1.191, 1.603, 14.329], [7.18, 6.887, 5.95], [9.618, 8.591, 7.308], [4.028, 2.223, 12.308], [2.889, 2.609, 8.318], [0.635, 9.622, 9.977], [0.403, 3.648, 10.928], [7.429, 4.866, 9.493], [6.654, 5.325, 5.86], [0.222, 5.156, 11.452], [2.307, 5.9, 5.599], [6.117, 7.909, 5.219], [4.959, 5.322, 10.753], [0.992, 3.598, 6.792], [4.193, 4.137, 9.958], [8.722, 7.001, 5.39], [9.851, 7.583, 10.984], [6.251, 1.048, 8.366], [8.091, 9.01, 7.672], [5.468, 4.846, 12.195], [3.432, 8.661, 8.244], [2.396, 0.924, 10.451], [1.764, 3.144, 11.692], [0.709, 1.144, 8.24], [7.288, 3.631, 10.514], [4.889, 4.062, 7.372], [9.363, 6.095, 11.271], [2.571, 5.163, 8.073], [4.986, 8.916, 5.844], [1.742, 8.155, 11.819], [1.603, 0.168, 9.231], [1.643, 0.854, 15.713], [0.806, 8.001, 5.352], [0.138, 6.085, 7.017], [6.625, 2.439, 6.221], [6.86, 8.24, 12.43], [7.636, 1.141, 10.766], [8.362, 5.843, 12.48], [0.023, 9.457, 17.797], [8.775, 5.657, 9.801], [3.226, 7.835, 11.295], [2.778, 10.134, 8.237], [0.283, 8.83, 11.374], [1.266, 2.675, 8.127], [3.678, 4.028, 8.438], [6.469, 0.862, 6.741], [3.649, 6.244, 11.21], [5.722, 9.322, 12.024], [10.111, 1.631, 14.253], [7.447, 4.266, 8.001], [7.717, 10.283, 6.685], [4.834, 8.659, 7.45], [3.55, 8.438, 5.157], [6.855, 0.23, 9.676], [1.484, 5.181, 6.847], [7.299, 7.582, 7.435], [9.67, 2.702, 11.316], [7.894, 9.585, 9.158], [2.494, 10.096, 17.639], [5.354, 0.035, 5.816], [4.232, 8.696, 12.236], [2.321, 7.546, 5.779], [9.927, 0.958, 19.211], [7.458, 1.031, 19.465], [3.175, 4.565, 23.147], [5.62, 8.059, 23.195], [0.067, 6.693, 17.65], [5.94, 6.307, 21.383], [7.057, 1.059, 21.663], [1.952, 7.918, 19.295], [3.219, 6.304, 21.186], [10.222, 4.785, 15.874], [9.861, 8.018, 19.644], [8.474, 9.807, 21.186], [7.058, 4.558, 21.669], [8.428, 8.059, 23.144], [3.174, 1.06, 23.138], [1.809, 8.056, 21.664], [5.616, 1.055, 23.188], [3.448, 2.885, 15.933], [2.066, 4.73, 19.388], [4.608, 8.036, 19.267], [3.836, 6.502, 15.746], [2.698, 4.957, 16.596], [8.422, 1.061, 23.139], [2.234, 2.673, 17.648], [0.977, 0.928, 17.875], [9.722, 6.307, 22.772], [1.999, 3.053, 14.437], [1.809, 4.558, 21.669], [4.474, 9.805, 22.766], [5.939, 2.809, 21.38], [0.694, 9.808, 21.385], [8.834, 6.24, 19.214], [3.956, 6.275, 13.847], [5.619, 4.554, 23.198], [7.528, 5.117, 15.284], [8.468, 2.812, 21.186], [4.471, 6.306, 22.774], [1.806, 1.059, 21.667], [3.218, 2.815, 21.188], [0.867, 4.395, 17.505], [7.06, 8.057, 21.668], [3.641, 2.75, 19.162], [0.69, 6.306, 21.377], [4.46, 1.208, 15.457], [4.667, 4.521, 19.46], [7.77, 6.522, 17.518], [8.829, 2.694, 19.024], [8.426, 4.565, 23.144], [3.222, 9.805, 21.182], [0.689, 2.808, 21.377], [2.111, 1.096, 19.6], [7.32, 8.033, 19.544], [4.848, 2.908, 17.445], [4.872, 6.27, 17.584], [6.084, 8.084, 17.682], [9.984, 9.638, 12.504], [9.721, 9.806, 22.774], [3.58, 6.148, 19.162], [0.37, 8.055, 23.194], [0.365, 1.059, 23.196], [4.471, 2.808, 22.773], [7.469, 4.614, 19.56], [0.369, 4.555, 23.194], [7.689, 2.851, 17.404], [3.178, 8.058, 23.137], [3.723, 9.872, 19.128], [9.72, 2.808, 22.771], [8.938, 6.343, 15.868], [8.561, 7.861, 14.747], [8.669, 9.79, 19.1], [5.945, 9.806, 21.375], [8.468, 6.309, 21.186], [3.333, 9.826, 15.718], [6.265, 1.015, 17.226], [1.911, 0.835, 13.059], [7.665, 2.662, 13.0], [8.251, 9.72, 13.73], [9.912, 4.517, 18.986], [5.62, 7.627, 15.664], [10.287, 2.585, 17.348], [4.931, 9.7, 17.343], [2.573, 7.877, 15.983], [3.37, 4.423, 13.011], [4.715, 1.074, 19.254], [7.54, 9.593, 17.48], [6.549, 6.339, 13.581], [6.276, 4.563, 17.713], [8.702, 2.948, 15.212], [6.078, 10.462, 13.096], [4.672, 3.842, 14.722], [7.288, 1.213, 15.289], [5.734, 1.959, 13.754]]}, "notes_on_the_results": {"known_limit": "Where our DFT code holds a lanthanide's 4f shell in the core, it uses pslibrary's PAW files with an added f projector. That projector was set by agreement with VASP, so a repeat in VASP isn't wholly independent. "}, "run_times": ["melt and quench of 2 cells with the learned potential PET-MAD, 64 runs (164 atoms): 2,476 to 5,236 s each on 4 vCPUs (AMD EPYC, Intel Xeon).", "r²SCAN relaxation in VASP, 128 runs (164 atoms): 1,748 to 6,874 s each on 16 vCPUs (AMD EPYC, Intel Xeon).", "HSE06 single point in VASP, 4 runs (164 atoms): 1,313 to 2,103 s each on 16 vCPUs (AMD EPYC, Intel Xeon)."]}